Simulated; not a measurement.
{"formula": "ScSeS", "space_group": "P-1", "property": "effective masses", "method": {"name": "r²SCAN without spin–orbit coupling or phonons, as the bare bands' conductivity masses, averaged over each edge's carriers at 300 K", "program": "The DFT code and BoltzTraP2 26.3.1", "known_error": "In our tests against HSE06 with spin–orbit coupling, r²SCAN's mean masses were 8% off for the electrons of 12 semiconductors and 13% off for the holes of nine, which were mostly too light."}, "notes": ["A carrier's mass is the harmonic mean over directions.", "The distance to the next band is the least at one k-point, among the states within 0.1 eV of the edge.", "Coordinates of k are in the reciprocal axes of the conventional cell.", "The remaining notes are on the crystal's structure and ground state.", "The gap in r²SCAN is typically 20 to 30% too narrow, by our tests."], "values": {"electron_mass_mₑ": 0.52, "electron_masses_by_direction_mₑ": {"at 2° from b": 0.19, "at 27° from c": 4.8, "at 20° from the normal to the bc plane": 7.6}, "electron_density_of_states_mass_mₑ": 2.4, "effective_density_of_conduction_states_at_300_K_per_cm3": 9.4e+19, "conduction_bottom_at": "zone-boundary point k = (0.5, 0.5, 0.5)", "distance_to_the_next_conduction_band_eV": 0.48, "hole_mass_mₑ": 0.44, "hole_masses_by_direction_mₑ": {"at 13° from b": 0.21, "at 29° from the normal to the bc plane": 0.59, "at 30° from c": 4.4}, "hole_density_of_states_mass_mₑ": 1.2, "effective_density_of_valence_states_at_300_K_per_cm3": 3.4e+19, "valence_top_at": "near k = (0.18, 0.47, 0.38)", "distance_to_the_next_valence_band_eV": 0.49}, "structure": {"cell": {"a": 3.892, "b": 5.166, "c": 6.981, "alpha": 70.28, "beta": 77.33, "gamma": 87.69}, "sites": [["Sc", "2i", 0.2078, 0.1741, 0.1787], ["Se", "2i", 0.3939, 0.7741, 0.5253], ["S", "2i", 0.2039, 0.7188, 0.0767]], "relaxed_in": "r²SCAN", "starting_structure": "a calculated one from the Alexandria database"}, "ground_state": {"method": "r²SCAN", "program": "dft", "energy_above_hull_meV_per_atom": 67, "magnetic_order": "none"}, "run_times": {"this_property": ["r²SCAN single point with band energies, 3 runs (6 atoms, 72 k-points): from 7 s (bands at 1 k-point) to 13 s (bands at 242 k-points) on 4 vCPUs (AMD EPYC), summing to 32 s.", "r²SCAN single point with band energies, 3 runs (6 atoms, 72 k-points): from 5 s (bands at 289 k-points) to 8 s (bands at 320 k-points) on 16 vCPUs (AMD EPYC), summing to 20 s.", "BoltzTraP2, band interpolation and Boltzmann transport (6 atoms, 2 bands, 753 irreducible k-points): 20 s on 4 vCPUs (AMD EPYC).", "Together these used 8.8 vCPU-minutes."]}}